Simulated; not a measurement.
{"formula": "Sc5Ge1.5Si1.5", "space_group": "P6_3/mcm", "property": "random alloy", "of": {"alloy": "Sc5(Ge1-xSix)3", "x": 0.5}, "method": {"name": "r²SCAN on a special quasirandom cell of 64 atoms, at 0 K and without the entropy of mixing", "program": "The DFT code, and icet 4.0 for the arrangement", "known_error": "We have no test on such alloys, and in our tests on eight alloys of two metals, the mixing energy missed the measured or fitted one by 17 meV per atom on average, and by 48 in Cu–Au."}, "notes": ["Neither end member was found to have moments, and the cell was calculated without spin.", "The formation energy is relative to hcp Sc (ferromagnetic in r²SCAN, unlike the real metal; the moments lower that metal by about 40 meV per Sc atom), diamond Ge and diamond Si."], "values": {"mixing_energy_meV_per_atom": -0.2, "interaction_parameter_eV_per_shared_site": -0.002, "formation_energy_eV_per_atom": -0.865, "density_g_per_cm3": 3.92, "volume_Å3_per_atom": 19.88, "volume_above_vegards_law_percent": 0.0}, "structure": {"cell": {"a": 7.911, "c": 5.869}, "sites": [["Sc", "4d", "1/3", "2/3", 0], ["Sc", "6g", 0.2415, 0, 0.25], [{"Ge": 0.5, "Si": 0.5}, "6g", 0.6063, 0, 0.25]], "relaxed_in": "r²SCAN", "starting_structure": "one between the relaxed Sc5Ge3 and Sc5Si3, both begun in the structure of Sc5Ge3, which is a calculated one from the Materials Project"}, "ground_state": {"method": "r²SCAN", "program": "dft", "energy_above_hull_meV_per_atom": 0}, "notes_on_the_results": {"notes": ["The mixing energy takes the end members on the cell's own k-points, and would be −0.1 meV per atom with them on their usual meshes. In our tests on small cells of metals, the k-points left errors of up to 4 meV per atom in the mixing energy.", "The structure is the supercell's average, in Sc5Ge3's symmetry, and the atoms lie up to 0.03 Å from its sites. A learned potential took the relaxation's first steps, and DFT finished it.", "Another structure of this formula, one built by analogy with a form of Y₁₀Ge₃Si₃, in space group P-62m, is level with the crystal, and has nearly the same volume."]}, "run_times": {"this_property": ["r²SCAN single point, 8 runs (16 atoms): from 24 s (6×6×6 k-mesh, light settings) to 61 s (150 k-points, spin-polarised, light settings) on 4 vCPUs, summing to 5.3 min.", "r²SCAN single point, 4 runs: from 6 s (16 atoms, 150 k-points, light settings) to 38 s (32 atoms, 108 k-points, spin-polarised, light settings) on 16 vCPUs, summing to 79 s.", "r²SCAN single point (16 atoms, 150 k-points, spin-polarised, light settings): 3 s on one H100 GPU.", "r²SCAN relaxation (16 atoms, 175 k-points, 5 steps): 30 s on 4 vCPUs (Intel Xeon Platinum 8259CL).", "r²SCAN single point with band energies (16 atoms, 175 k-points, bands at 92 k-points): 54 s on 4 vCPUs (Intel Xeon Platinum 8259CL).", "The learned potential PET-MAD, first guess at the structure, which DFT may not use (16 atoms): 10 s on 4 vCPUs (AMD EPYC).", "r²SCAN single point, 7 runs (16 atoms): from 16 s (150 k-points, light settings) to 76 s (150 k-points, spin-polarised, light settings) on 4 vCPUs (Intel Xeon), summing to 4.3 min.", "r²SCAN single point, 9 runs: from 8 s (16 atoms, 441 k-points) to 6.5 min (64 atoms, 84 k-points) on 16 vCPUs, summing to 12 min.", "r²SCAN relaxation, 2 runs: 14 s (16 atoms, 175 k-points, 3 steps) and 3.5 min (64 atoms, 40 k-points, 4 steps) on 16 vCPUs (Intel Xeon).", "r²SCAN single point with band energies (16 atoms, 175 k-points, bands at 92 k-points): 14 s on 16 vCPUs (Intel Xeon).", "The learned potential PET-MAD, relaxations of the shaken end members, with the choice of their supercell (64 atoms): 19 s on 4 vCPUs (AMD EPYC).", "icet and the learned potential PET-MAD, search for a special quasirandom structure, and its relaxation to start DFT from (64 atoms): 16 s on 4 vCPUs (AMD EPYC).", "Together these used 5.4 vCPU-hours and 3 s of an H100.", "Its runs, timed or not, include those on its pure end members."]}}